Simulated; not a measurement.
{"formula": "NaMgFeF6", "space_group": "P321", "property": "orbital make-up of the electronic states", "method": {"name": "r²SCAN+U (U = 2.5 eV on Fe), with Löwdin's projections of the states", "program": "our DFT code", "known_error": "In our tests on eleven compounds of Cr to Ni, VASP's U, which acts on other orbitals than our DFT code's, gave the d states 1 to 9 points more of the valence edge, in one made the lowest empty state another band's, and moved the d states' centre up by up to 0.4 eV and the anion's p down by up to 0.6 in the five where those were compared, while another choice of orbitals often changes a share by 10 to 60% of itself."}, "notes": ["Our DFT code projects the states on free atoms' orbitals, made orthogonal by Löwdin's method, and our own script averages over energy, so counts and shares are approximate.", "A shell's centre is the mean energy of the middle 80% of its filled states, over all its element's atoms, and its marks are the means around their 10% and 90% points. Its count includes its share of the bonds, so a formally empty shell has one too.", "What a shell has below the lowest energy that is counted, as in the 2s bands of N, O and F, is left out, so its count can be short.", "Energies are from the valence-band top, and states are counted down to −12 eV. A shell may have gaps between its marks, so its centre is a mean and needn't be a level. Weight in a distant band can pull a mark far out, and the centre too.", "The U lowers the filled states of the shell that it acts on and raises the empty ones, so these figures depend on its size.", "The shares of the highest filled and the lowest empty state are means over any states that are degenerate with them. Those within 0.3 eV can differ, since a flatter band nearby can outweigh that state.", "The rest of the states lies in shells that aren't named, such as most elements' outer s, or in no orbital, as between the atoms. Most metals' empty p shells aren't projected on, so their neighbours' counts and shares take in part of that weight.", "The remaining notes are on the crystal's structure and ground state.", "In our tests on five chlorides and bromides, the gap in r²SCAN with a U was up to 1.5 eV too narrow. We have tested no fluoride, whose gap may be several eV too narrow.", "r²SCAN+U can choose the wrong magnetic order, or give one to a crystal that really has none."], "caution": "The crystal's structure or ground state is in some doubt; see the notes after the results.", "structure": {"cell": {"a": 8.838, "c": 4.859}, "sites": [["Na", "3e", 0.3662, 0, 0], ["Mg", "3f", 0.6962, 0, 0.5], ["Fe", "1a", 0, 0, 0], ["Fe", "2d", "1/3", "2/3", 0.5001], ["F", "6g", 0.0981, 0.8925, 0.7656], ["F", "6g", 0.1237, 0.5934, 0.716], ["F", "6g", 0.2208, 0.7704, 0.2877]], "relaxed_in": "r²SCAN+U (U = 2.5 eV on Fe)", "starting_structure": "a guess, made by putting other elements into another crystal's structure, and relaxing or resizing it with learned potentials"}, "values": {"filled_shells": {"Fe 3d": {"electrons_per_atom": 5.5, "centre_eV": -4.99, "lower_mark_eV": -6.1, "upper_mark_eV": -1.1}, "F 2p": {"electrons_per_atom": 5.8, "centre_eV": -2.08, "lower_mark_eV": -3.7, "upper_mark_eV": -0.9}}, "shares_within_0.3_eV_of_the_valence_band_top_percent": {"F 2p": 74, "Fe 3d": 24, "the rest": 2}, "shares_within_0.3_eV_of_the_conduction_band_bottom_percent": {"Fe 3d": 92, "F 2p": 7, "the rest": 1}, "shares_of_the_highest_filled_state_percent": {"F 2p": 75, "Fe 3d": 24, "the rest": 1}, "shares_of_the_lowest_empty_state_percent": {"Fe 3d": 93, "F 2p": 7, "the rest": 1}, "other_spins_edge_below_the_valence_band_top_eV": 0.83, "other_spins_edge_above_the_conduction_band_bottom_eV": 3.26, "top_and_bottom_have_opposite_spins": true}, "ground_state": {"method": "r²SCAN+U", "program": "our DFT code", "energy_above_hull_meV_per_atom": 5, "magnetic_order": "ferromagnetic", "kind_of_order_is_decided_in_this_method": false}, "notes_on_the_results": {"notes": ["The remaining notes are on the crystal's structure and ground state.", "The magnetic order is undecided, since the lowest states are too close to rank with confidence."]}, "run_times": {"this_property": ["Our DFT code, r²SCAN+U single point with density of states (27 atoms, 80 k-points, 768-point k-mesh for the density of states, spin-polarised): 1.9 min on 16 vCPUs (AMD EPYC)."]}}